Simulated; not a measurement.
{"material": "amorphous SiO₂/largely crystalline HfO₂ with an oxide layer of 75% Ta and 25% Sn", "family": "dipole layers between amorphous silica and largely crystalline hafnia", "design": {"dopant": "Ta", "codopant": "Sn", "share": 25}, "added_cations_1e14_per_cm2": {"Sn": 1.81, "Ta": 5.44}, "method": "Learned potentials made this structure. NEP89 quenched the two films, and PET-MAD relaxed them, and then, with every mass set to 25 u, melted the middle of the stack at 5000 K, held it at 3200 K for 4.5 ps, cooled it to 1400 K in 9 ps and then to 100 K, and relaxed it. r²SCAN at 500 eV (PAW, Γ point, dipole correction) then relaxed it for up to 12 steps, towards 0.12 eV/Å. Atoms tagged 0 stayed where the potentials put them, and those tagged 2 moved as one body. The undoped stacks' and crystalline oxides' values were calculated beforehand in the DFT code, with the same PAW files. A threshold shift is the vacuum step of a blank, which is the same stack with a layer of HfO₂, less this stack's.", "check_against_measurements": "This method missed its check: for six elements, differences between mean shifts were 0.32 V off, where 0.25 was allowed and predicting no change gives 0.44. That supports a large change's direction, and not its size. The other quantities are unchecked. No measured shift was compared for Sn.", "limits": "There is no silicon channel, gate metal or fixed charge, and the layer was put at the interface by hand. The potentials have no explicit long-range electrostatics. PET-MAD's energies favour large dipoles more than r²SCAN's do, so it probably exaggerates differences between layers. The slab's free faces can set its gap. The melt's height is fixed by an assumed volume for each oxide, which the added thickness mostly repeats.", "note": "This is one small glass. Its step scatters from glass to glass by 0.6 to 1.2 V, depending on the layer, so only the mean of many is a prediction. A state's shares are as the DFT code divides it among the atoms, and another division would give other shares.", "zero_of_the_shifts": "The blank only adds HfO₂ to HfO₂, which should shift nothing, yet its vacuum step lies 0.26 ± 0.05 V from that of the stack with no layer, for an unknown cause. So the zero of these shifts is unsure by about that much, and those from the blank were mostly more negative than the measured ones. This layer's mean shift is negative from the blank and positive from the stack with no layer, so the calculation doesn't show which way it moves a threshold.", "threshold_shift_of_all_cells_V": {"mean": -0.155, "standard_error": 0.073, "cells": 118, "mean_from_the_stack_with_no_layer": 0.145}, "r2SCAN": {"vacuum_step_hafnia_less_silica_eV": -1.591, "slab_gap_eV": 3.851, "highest_filled_state_shares": {"Si": 0.0, "O": 0.95, "Hf": 0.05, "Ta": 0.0, "Sn": 0.0}, "lowest_empty_state_shares": {"Si": 0.03, "O": 0.53, "Hf": 0.12, "Ta": 0.03, "Sn": 0.28}, "threshold_shift_V": 0.065, "largest_force_left_eV_per_angstrom": 0.071, "dopants": {"Sn": {"effective_coordination_number": 4.39, "oxygen_bond_angstrom": 1.978, "share_of_its_oxygens_on_Si": 0.56, "share_of_its_oxygens_on_Hf": 0.33}, "Ta": {"effective_coordination_number": 5.25, "oxygen_bond_angstrom": 1.948, "share_of_its_oxygens_on_Si": 0.29, "share_of_its_oxygens_on_Hf": 0.61}}, "Si_O_Si_bridges": 39, "oxygens_on_one_Si": 18, "O_O_bonds": 0}, "structure_from_the_learned_potentials": {"cell_angstrom": [10.5, 10.5, 30.0], "elements": "Si Si O O Si O Si O Si Si O O O O O O Si O O Si O O Si O O O O O Si O O O O Si O O Si Si O O Si O Si Si O O Si Si O O O O O O Si O O O O O O O Si O O Si O Si Si O O Si O O O Hf Hf O Hf Hf O Hf Hf O O O O O O Hf O O O O O O O O O Hf Hf O O O Hf Hf O O O Hf O O O O Hf O Hf O O Hf Hf O Hf Hf Hf Hf O O O O O Hf O Hf O O O O O Hf O O O Hf O O O Ta Ta Ta O O Sn O O O Sn O O Ta O O Ta Ta O O O O O O O", "tags": "101011110001111000100001101100000001100111100011101010011100011000010001112212221112122122111221222121121112122221211122121121211122221121211122111111111111111111111111111", "positions_angstrom": [[10.375, 4.237, 12.02], [3.743, 7.962, 6.35], [1.79, 9.917, 11.834], [6.683, 7.696, 8.246], [0.517, 6.79, 13.727], [1.099, 7.63, 9.752], [7.326, 8.33, 10.853], [2.735, 5.639, 9.402], [7.82, 4.75, 7.404], [2.595, 2.684, 7.68], [5.491, 1.182, 6.517], [9.868, 0.098, 12.862], [4.689, 5.303, 15.745], [5.367, 1.612, 14.781], [6.806, 9.602, 9.952], [7.615, 5.301, 8.922], [2.109, 6.927, 8.66], [10.08, 1.79, 8.516], [6.316, 7.032, 10.627], [6.416, 6.373, 9.13], [4.412, 10.348, 8.479], [3.906, 3.559, 7.999], [4.159, 0.345, 6.942], [7.458, 8.891, 12.378], [6.219, 0.725, 19.21], [9.396, 4.462, 7.24], [4.674, 7.091, 13.861], [4.745, 0.177, 11.008], [6.806, 7.455, 6.634], [1.114, 6.364, 7.528], [6.284, 1.548, 9.013], [2.072, 2.208, 9.116], [2.573, 7.153, 5.498], [4.028, 4.717, 9.12], [5.128, 5.672, 8.467], [0.318, 3.833, 10.464], [10.068, 8.21, 9.756], [6.64, 1.864, 7.448], [7.368, 5.939, 6.378], [3.576, 2.278, 12.304], [6.901, 1.174, 15.222], [0.591, 5.604, 12.595], [0.312, 10.458, 11.531], [9.496, 8.738, 6.706], [3.752, 9.564, 6.05], [1.523, 3.654, 7.006], [4.637, 3.447, 12.02], [0.562, 2.376, 9.719], [4.458, 4.099, 10.543], [0.493, 5.216, 5.31], [6.744, 5.325, 14.153], [6.892, 3.44, 7.171], [0.126, 3.062, 13.14], [9.544, 8.254, 8.267], [1.056, 6.641, 5.936], [8.782, 7.612, 10.546], [10.114, 9.705, 10.325], [0.476, 1.454, 11.011], [3.296, 7.754, 7.915], [2.926, 1.389, 6.789], [8.011, 1.134, 7.05], [8.526, 4.038, 18.782], [3.451, 7.996, 14.453], [10.473, 7.84, 5.753], [5.292, 7.533, 6.018], [9.605, 1.288, 7.022], [10.063, 10.273, 6.64], [5.582, 0.162, 9.629], [0.107, 3.94, 6.302], [7.954, 8.522, 6.164], [10.096, 2.412, 5.914], [5.118, 5.58, 14.181], [5.447, 2.283, 21.111], [8.598, 9.469, 20.561], [1.949, 4.008, 22.872], [8.669, 0.507, 24.254], [7.33, 2.31, 18.623], [4.668, 7.513, 22.679], [3.422, 0.509, 24.264], [6.083, 2.259, 23.154], [10.288, 6.255, 15.128], [3.157, 9.458, 18.225], [10.046, 0.489, 20.578], [9.92, 4.012, 22.668], [0.585, 2.268, 21.07], [9.919, 0.51, 22.672], [4.718, 2.263, 24.63], [5.942, 9.235, 21.01], [4.668, 0.513, 22.676], [0.836, 5.759, 23.154], [2.8, 2.526, 16.842], [8.633, 1.997, 20.202], [5.21, 8.75, 18.658], [9.917, 7.511, 22.669], [1.948, 7.511, 22.874], [2.623, 5.146, 17.737], [9.966, 2.262, 24.628], [7.526, 9.26, 24.678], [7.526, 5.755, 24.683], [3.408, 0.309, 12.432], [6.083, 9.259, 23.156], [1.303, 9.52, 17.366], [6.094, 3.852, 19.069], [2.276, 2.26, 24.69], [9.617, 7.638, 20.569], [7.107, 9.367, 19.156], [0.659, 5.612, 21.066], [2.277, 9.26, 24.689], [0.382, 7.123, 19.08], [3.421, 7.51, 24.266], [7.198, 0.509, 22.862], [4.668, 4.017, 22.678], [1.948, 0.51, 22.876], [3.416, 9.225, 20.483], [0.836, 2.259, 23.158], [4.074, 10.323, 16.756], [0.06, 1.484, 14.287], [5.974, 5.831, 20.906], [9.968, 9.256, 24.628], [8.672, 7.506, 24.255], [9.814, 3.856, 20.478], [7.525, 2.257, 24.677], [4.675, 0.421, 20.564], [4.548, 7.583, 20.35], [0.835, 9.259, 23.157], [1.971, 2.436, 18.589], [7.198, 4.01, 22.864], [5.372, 6.199, 18.499], [8.636, 5.636, 20.622], [3.199, 0.83, 19.177], [7.195, 7.507, 22.87], [3.421, 4.009, 24.265], [9.967, 5.757, 24.625], [8.671, 4.007, 24.253], [8.704, 4.093, 14.975], [0.512, 9.213, 21.025], [4.718, 5.76, 24.64], [8.016, 1.787, 14.143], [2.275, 5.76, 24.685], [4.7, 4.125, 20.604], [7.787, 5.836, 17.196], [7.832, 7.459, 19.237], [4.72, 9.262, 24.635], [6.081, 5.757, 23.162], [8.642, 10.162, 17.991], [10.037, 8.001, 13.279], [0.406, 1.033, 18.779], [10.265, 0.035, 17.09], [7.322, 5.55, 19.142], [3.998, 6.263, 17.224], [7.207, 1.792, 16.711], [3.002, 7.397, 18.687], [7.643, 3.58, 13.307], [3.737, 9.501, 13.955], [4.383, 4.585, 13.174], [7.945, 7.598, 14.852], [3.578, 1.256, 15.588], [2.016, 7.356, 14.016], [3.1, 3.414, 19.844], [8.444, 5.843, 15.47], [6.176, 2.976, 12.174], [9.836, 10.014, 15.283], [1.72, 5.844, 19.427], [8.54, 9.105, 13.931], [2.07, 1.094, 14.259], [8.767, 4.47, 11.992], [7.198, 10.098, 14.986], [3.533, 7.767, 16.106], [3.316, 5.9, 20.613], [0.054, 1.734, 16.29], [0.705, 4.139, 19.007]]}, "structure_after_r2SCAN": {"cell_angstrom": [10.5, 10.5, 30.0], "elements": "Si Si O O Si O Si O Si Si O O O O O O Si O O Si O O Si O O O O O Si O O O O Si O O Si Si O O Si O Si Si O O Si Si O O O O O O Si O O O O O O O Si O O Si O Si Si O O Si O O O Hf Hf O Hf Hf O Hf Hf O O O O O O Hf O O O O O O O O O Hf Hf O O O Hf Hf O O O Hf O O O O Hf O Hf O O Hf Hf O Hf Hf Hf Hf O O O O O Hf O Hf O O O O O Hf O O O Hf O O O Ta Ta Ta O O Sn O O O Sn O O Ta O O Ta Ta O O O O O O O", "tags": "101011110001111000100001101100000001100111100011101010011100011000010001112212221112122122111221222121121112122221211122121121211122221121211122111111111111111111111111111", "positions_angstrom": [[10.461, 4.288, 11.96], [3.743, 7.962, 6.35], [1.821, 10.001, 11.746], [6.683, 7.696, 8.246], [0.615, 6.84, 13.648], [1.107, 7.63, 9.753], [7.34, 8.327, 10.823], [2.736, 5.637, 9.401], [7.82, 4.75, 7.404], [2.595, 2.684, 7.68], [5.491, 1.182, 6.517], [9.892, 0.132, 12.813], [4.827, 5.363, 15.632], [5.445, 1.648, 14.706], [6.806, 9.597, 9.929], [7.615, 5.301, 8.922], [2.109, 6.927, 8.66], [10.08, 1.79, 8.516], [6.324, 7.031, 10.627], [6.416, 6.373, 9.13], [4.412, 10.348, 8.479], [3.906, 3.559, 7.999], [4.159, 0.345, 6.942], [7.496, 8.899, 12.337], [6.318, 0.625, 19.072], [9.396, 4.462, 7.24], [4.78, 7.196, 13.782], [4.771, 0.211, 10.996], [6.806, 7.455, 6.634], [1.114, 6.364, 7.528], [6.284, 1.548, 9.013], [2.072, 2.208, 9.116], [2.573, 7.153, 5.498], [4.028, 4.717, 9.12], [5.128, 5.672, 8.467], [0.386, 3.883, 10.405], [10.078, 8.208, 9.749], [6.64, 1.864, 7.448], [7.368, 5.939, 6.378], [3.637, 2.337, 12.339], [6.98, 1.211, 15.11], [0.675, 5.661, 12.514], [0.319, 10.498, 11.473], [9.496, 8.738, 6.706], [3.752, 9.564, 6.05], [1.523, 3.654, 7.006], [4.699, 3.493, 12.004], [0.562, 2.409, 9.692], [4.482, 4.09, 10.52], [0.493, 5.216, 5.31], [6.863, 5.418, 14.032], [6.892, 3.44, 7.171], [0.234, 3.13, 13.087], [9.544, 8.254, 8.267], [1.056, 6.641, 5.936], [8.794, 7.604, 10.531], [10.124, 9.713, 10.291], [0.414, 1.507, 10.989], [3.296, 7.754, 7.915], [2.926, 1.389, 6.789], [8.011, 1.134, 7.05], [8.601, 3.959, 18.671], [3.535, 8.05, 14.401], [10.473, 7.84, 5.753], [5.292, 7.533, 6.018], [9.605, 1.288, 7.022], [10.063, 10.273, 6.64], [5.592, 0.161, 9.611], [0.107, 3.94, 6.302], [7.954, 8.522, 6.164], [10.096, 2.412, 5.914], [5.242, 5.681, 14.08], [5.555, 2.202, 20.947], [8.665, 9.386, 20.435], [2.038, 3.916, 22.722], [8.758, 0.414, 24.104], [7.386, 2.251, 18.524], [4.757, 7.42, 22.528], [3.511, 0.417, 24.113], [6.172, 2.166, 23.003], [10.413, 6.3, 15.057], [3.267, 9.389, 18.083], [10.11, 0.394, 20.437], [10.009, 3.919, 22.518], [0.669, 2.179, 20.924], [10.008, 0.418, 22.522], [4.807, 2.17, 24.48], [6.03, 9.14, 20.857], [4.757, 0.42, 22.526], [0.925, 5.667, 23.004], [2.903, 2.44, 16.73], [8.711, 1.914, 20.074], [5.297, 8.658, 18.502], [10.006, 7.418, 22.518], [2.038, 7.419, 22.723], [2.734, 5.079, 17.589], [10.056, 2.169, 24.478], [7.616, 9.168, 24.527], [7.615, 5.662, 24.532], [3.423, 0.372, 12.392], [6.172, 9.167, 23.006], [1.434, 9.5, 17.192], [6.159, 3.789, 18.918], [2.365, 2.167, 24.539], [9.701, 7.55, 20.423], [7.197, 9.276, 19.005], [0.749, 5.528, 20.918], [2.366, 9.167, 24.538], [0.449, 7.013, 18.916], [3.51, 7.417, 24.115], [7.287, 0.416, 22.712], [4.757, 3.924, 22.528], [2.037, 0.417, 22.725], [3.516, 9.14, 20.33], [0.924, 2.166, 23.007], [4.239, 10.309, 16.672], [0.106, 1.544, 14.224], [6.072, 5.734, 20.779], [10.056, 9.163, 24.478], [8.761, 7.413, 24.104], [9.905, 3.764, 20.337], [7.614, 2.164, 24.527], [4.773, 0.334, 20.421], [4.632, 7.492, 20.224], [0.924, 9.166, 23.006], [2.057, 2.348, 18.463], [7.288, 3.917, 22.713], [5.455, 6.134, 18.413], [8.724, 5.551, 20.514], [3.286, 0.753, 19.056], [7.284, 7.415, 22.72], [3.51, 3.916, 24.114], [10.056, 5.664, 24.475], [8.76, 3.914, 24.103], [8.808, 4.149, 14.854], [0.592, 9.118, 20.865], [4.807, 5.668, 24.49], [8.088, 1.853, 14.046], [2.364, 5.667, 24.534], [4.777, 4.042, 20.455], [7.89, 5.811, 17.116], [7.932, 7.378, 19.131], [4.809, 9.169, 24.484], [6.17, 5.664, 23.011], [8.763, 10.063, 17.873], [10.129, 8.038, 13.186], [0.502, 0.954, 18.666], [10.376, 0.001, 16.978], [7.413, 5.477, 19.039], [4.085, 6.244, 17.127], [7.314, 1.786, 16.604], [3.072, 7.323, 18.576], [7.713, 3.646, 13.22], [3.782, 9.585, 13.942], [4.479, 4.693, 13.09], [8.054, 7.631, 14.804], [3.669, 1.176, 15.469], [2.115, 7.414, 13.922], [3.169, 3.347, 19.708], [8.567, 5.884, 15.401], [6.238, 3.02, 12.127], [9.928, 10.017, 15.183], [1.806, 5.752, 19.279], [8.621, 9.132, 13.849], [2.1, 1.101, 14.184], [8.853, 4.493, 11.906], [7.286, 10.142, 14.875], [3.598, 7.788, 16.041], [3.4, 5.81, 20.48], [0.108, 1.739, 16.221], [0.786, 4.053, 18.86]]}, "run_times": ["melt and quench of 2 cells with the learned potential PET-MAD, 64 runs (171 atoms): 2,475 to 5,397 s each on 4 vCPUs (AMD EPYC, Intel Xeon).", "r²SCAN relaxation, 128 runs (171 atoms): 139 to 2,448 s each on 16 vCPUs (AMD EPYC, Intel Xeon).", "HSE06 single point, 4 runs (171 atoms): 484 to 1,053 s each on 16 vCPUs (AMD EPYC, Intel Xeon)."]}